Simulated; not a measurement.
{"formula": "ZrO2", "space_group": "P4_2/nmc", "property": "a dopant's or impurity's charge states, levels and formation energy", "of": {"defect": "Sc on Zr's site"}, "series": ["Guests on Zr's site in ZrO2 (P4_2/nmc)", "Sc on Zr's site in different crystals"], "results": {"r²SCAN": {"method": {"name": "r²SCAN supercell at one k-point, searched from several starting structures in PBEsol, corrected for its size, and set against HSE06's band edges, with the energies of the states that are stable or nearly so from a larger supercell of 144 atoms", "program": "VASP 6.6.1 for the supercells and the alignment of the band edges, and our DFT code for the host's permittivities, gap in HSE06 and competing phases, with our own scripts for the search, the relaxations and the size correction", "known_error": "As it's run here, 23 levels of single acceptors were 0.20 eV from measured ones on average, or 48% of their mean depth, and mostly too deep. It gave no value for 1 more, which may be the harder ones. The tests of the method as it's run here weren't blind: the calculation, and our rules for which values count, were refined after results on those cases had been seen, though nothing was fitted to them. With earlier builds and no larger supercell, a blind test missed our pass mark on 15 acceptors, whose depths were 0.20 eV from measured ones on average (75% of the mean depth), and mostly too large. Formation energies were checked only for 8 interstitial 3d metals in Si, and were 0.43 eV (16%) from measured ones on average, and mostly too low.", "formation_energies": "They are VASP's, all lowered by 0.08 eV, which is our DFT code's difference from it on single points at a charge of −1, each with its own elements. That is because VASP's PAW files here are lighter."}, "values": {"host_band_gap_in_HSE06_eV": 5.71, "stable_charges": [1, -1], "transition_levels": [{"charges": "+1/-1", "above_valence_band_eV": 1.38, "below_conduction_band_eV": 4.33}], "formation_energy_with_fermi_level_at_valence_band_top_eV": {"+1": 0.06, "0": 1.95, "-1": 2.83}, "formation_energy_with_fermi_level_in_mid_gap_eV": -0.03, "growth_for_these_energies": {"favours_the_defect": "most", "chemical_potentials_from_elements_at_0_K_eV": {"Sc": -8.01, "Zr": -8.96}, "in_equilibrium_with": ["O₂ gas at 1000 K and 1 bar", "solid Sc₂O₃ from the Materials Project"]}, "further_charges_may_be_stable": true}, "bader_charges": {"method": "Bader's partition of r²SCAN's density in our DFT code, on VASP's structures and spins, in units of e. They are usually much smaller than formal charges.", "by_the_cell's_charge": {"+1": {"guest": 2.13, "atom_that_it_replaces": 2.7, "nearest_neighbours": [{"element": "O", "count": 7, "mean_charge": -1.25, "in_the_perfect_crystal": -1.35}]}, "−1": {"guest": 2.13, "atom_that_it_replaces": 2.7, "nearest_neighbours": [{"element": "O", "count": 8, "mean_charge": -1.35, "in_the_perfect_crystal": -1.35}]}}}, "second_code": {"method": "Our DFT code repeated the stable states in r²SCAN as single points on VASP's structures and spins, with its own PAW files and its own energies of the elements. It then searched each for a lower electronic state, with the spin free and the atoms held. The structures, the band edges, any change in a larger supercell and any hydrogen-like estimate are taken from the first calculation, so those aren't checked.", "levels_above_valence_band": {"(+1/−1)": {"VASP_eV": 1.38, "dft_eV": 1.41, "difference_as_percent_of_the_gap": 0.5}}, "formation_energy_from_the_elements_in_mid_gap": {"VASP_eV": 1.0, "dft_eV": 0.93, "difference_as_percent": -7.8}, "search_by_charge": {"+1": "It found no state more than 0.05 eV lower.", "−1": "It found no state more than 0.05 eV lower."}}}, "HSE06": {"method": {"name": "HSE06 supercell at one k-point, with the atoms relaxed from where r²SCAN left them after a search in PBEsol, and corrected for its size, with r²SCAN's changes of energy in a larger supercell of 144 atoms", "program": "Our DFT code, after the semilocal runs in VASP 6.6.1, with our own scripts for the search, the relaxations and the size correction", "known_error": "As it's run here, 22 levels of single acceptors were 0.12 eV from measured ones on average, or 29% of their mean depth. It gave no value for 2 more, which may be the harder ones. The tests of the method as it's run here weren't blind: the calculation, and our rules for which values count, were refined after results on those cases had been seen, though nothing was fitted to them."}, "values": {"host_band_gap_eV": 5.71, "stable_charges": [1, -1], "transition_levels": [{"charges": "+1/-1", "above_valence_band_eV": 1.52, "below_conduction_band_eV": 4.19}], "further_charges_may_be_stable": true}}, "DD-RSH-CAM": {"method": {"name": "DD-RSH-CAM supercell at one k-point, with the atoms relaxed from where r²SCAN left them after a search in PBEsol, and corrected for its size, with r²SCAN's changes of energy in a larger supercell of 144 atoms", "program": "Our DFT code, after the semilocal runs in VASP 6.6.1, with our own scripts for the search, the relaxations and the size correction", "known_error": "As it's run here, 20 levels of single acceptors were 0.53 eV from measured ones on average, or 122% of their mean depth, and mostly too deep. We count that as a miss. It gave no value for 4 more, which may be the harder ones. The tests of the method as it's run here weren't blind: the calculation, and our rules for which values count, were refined after results on those cases had been seen, though nothing was fitted to them."}, "values": {"host_band_gap_eV": 6.64, "stable_charges": [1, -1], "transition_levels": [{"charges": "+1/-1", "above_valence_band_eV": 2.14, "below_conduction_band_eV": 4.5}], "further_charges_may_be_stable": true}}}, "formation_energy_from_the_elements_in_mid_gap": {"about": "The guest comes from its element at 0 K, and any atom that it replaces returns to its own, so no compound limits their chemical potentials. The Fermi level is in the middle of HSE06's gap, and each method has its own lowest charge there. The elements have r²SCAN's structures and magnetic orders in each method, but for weak moments and moves worth under 0.05 eV, and any change that r²SCAN found in a larger supercell is added in each. Unless it's noted otherwise, the r²SCAN and rev-vdW-DF2 values are VASP's, shifted by our DFT code's difference from it on single points in r²SCAN. The HSE06 value comes from the same code and supercells as its levels, with no dispersion forces. The rev-vdW-DF2 value comes from single points in VASP on r²SCAN's structures and spins, at each charge within 0.5 eV of the lowest in r²SCAN. HSE06's and rev-vdW-DF2's formation energies haven't been checked against measurements. HSE06's value rests on elemental Sc and Zr, and a hybrid is poorly suited to a metal with partly filled d bands.", "r²SCAN": {"program": "VASP, shifted towards our DFT code", "charge": -1, "energy_eV": 0.93}, "HSE06": {"program": "our DFT code", "charge": -1, "energy_eV": 0.88, "by_charge_with_fermi_level_at_valence_band_top_eV": {"+1": 0.71, "−1": 3.74}}, "rev-vdW-DF2": {"program": "VASP, shifted towards our DFT code", "charge": -1, "energy_eV": 0.73}, "agreement": {"on_the_sign": "they agree", "spread_eV": 0.2, "spread_as_percent_of_the_mean_size": 24}}, "explaining_quantities": {"about": "These are for the first supercell, and the charges that came out stable, except those whose energy is only an estimate. Each functional relaxes from the last one's structure, and stops once it's predicted to gain under 8 meV more (16 in r²SCAN, after its first step), so distances may be a few hundredths of an Å off its own minimum, or still the last one's. One k-point can split bonds that should be equal, by as much as 6% for a soft centre in a narrow gap, and so a splitting of that size doesn't show a real distortion. A guest's move off its site may be false too. Orbitals are Kohn–Sham ones at the supercell's one k-point, which misses the band edges, and count from that functional's own valence-band top with no correction for the cell's charge, so they aren't transition levels. The nearest atoms needn't all be bonded.", "host_band_edges_on_r²SCAN's_structure_with_the_mean_potentials_aligned": {"r²SCAN": {"valence_band_top_eV": 0.0, "conduction_band_bottom_eV": 4.59}, "HSE06": {"valence_band_top_eV": -0.72, "conduction_band_bottom_eV": 4.99}}, "host_static_permittivity_in_r²SCAN_principal_values": [18.0, 76.2, 76.2], "r²SCAN": {"moments_and_shares": "within VASP's atomic spheres", "nearest_atoms_of_the_replaced_atom_Å": {"O": [2.08, 2.08, 2.08, 2.08, 2.39, 2.39, 2.39, 2.39]}, "by_charge": {"+1": {"no_atom_moved_in_this_functional": true, "nearest_atoms_Å": {"O": [2.07, 2.12, 2.13, 2.17, 2.31, 2.36, 2.68]}, "guest_off_its_site_Å": 0.29, "largest_move_of_a_host_atom_Å": 1.24, "the_cell's_moment_μB": 0, "highest_filled_orbital": {"eV": 0.05, "percent_on_the_guest": 0}, "lowest_empty_orbital": {"eV": 4.12, "percent_on_the_guest": 2}}, "-1": {"no_atom_moved_in_this_functional": true, "nearest_atoms_Å": {"O": [2.08, 2.09, 2.09, 2.09, 2.44, 2.45, 2.45, 2.45]}, "guest_off_its_site_Å": 0.0, "largest_move_of_a_host_atom_Å": 0.07, "the_cell's_moment_μB": 0, "highest_filled_orbital": {"eV": -0.06, "percent_on_the_guest": 0}, "lowest_empty_orbital": {"eV": 4.71, "percent_on_the_guest": 2}}}}, "HSE06": {"moments_and_shares": "Hirshfeld's and Voronoi's, in our DFT code", "nearest_atoms_of_the_replaced_atom_Å": {"O": [2.07, 2.07, 2.07, 2.07, 2.4, 2.4, 2.4, 2.4]}, "by_charge": {"+1": {"nearest_atoms_Å": {"O": [2.07, 2.11, 2.13, 2.17, 2.32, 2.36, 2.67]}, "guest_off_its_site_Å": 0.3, "largest_move_of_a_host_atom_Å": 1.23, "the_cell's_moment_μB": 0, "highest_filled_orbital": {"eV": 0.03, "percent_on_the_guest": 0}, "lowest_empty_orbital": {"eV": 5.79, "percent_on_the_guest": 2}}, "-1": {"no_atom_moved_in_this_functional": true, "nearest_atoms_Å": {"O": [2.08, 2.08, 2.08, 2.08, 2.45, 2.46, 2.46, 2.46]}, "guest_off_its_site_Å": 0.0, "largest_move_of_a_host_atom_Å": 0.07, "the_cell's_moment_μB": 0, "highest_filled_orbital": {"eV": -0.07, "percent_on_the_guest": 0}, "lowest_empty_orbital": {"eV": 5.86, "percent_on_the_guest": 1}}}}, "DD-RSH-CAM": {"moments_and_shares": "Hirshfeld's and Voronoi's, in our DFT code", "nearest_atoms_of_the_replaced_atom_Å": {"O": [2.06, 2.06, 2.06, 2.06, 2.41, 2.41, 2.41, 2.41]}, "by_charge": {"+1": {"nearest_atoms_Å": {"O": [2.07, 2.11, 2.13, 2.17, 2.33, 2.38, 2.66]}, "guest_off_its_site_Å": 0.29, "largest_move_of_a_host_atom_Å": 1.24, "the_cell's_moment_μB": 0, "highest_filled_orbital": {"eV": 0.01, "percent_on_the_guest": 0}, "lowest_empty_orbital": {"eV": 6.77, "percent_on_the_guest": 2}}, "-1": {"nearest_atoms_Å": {"O": [2.08, 2.08, 2.08, 2.08, 2.46, 2.47, 2.47, 2.48]}, "guest_off_its_site_Å": 0.0, "largest_move_of_a_host_atom_Å": 0.08, "the_cell's_moment_μB": 0, "highest_filled_orbital": {"eV": -0.09, "percent_on_the_guest": 0}, "lowest_empty_orbital": {"eV": 6.79, "percent_on_the_guest": 1}}}}}, "structure": {"host": {"relaxed_in": "r²SCAN", "relaxed_by": "our DFT code", "origin_choice": 2, "cell": {"a": 3.601, "c": 5.227}, "sites": [["Zr", "2a", 0.75, 0.25, 0.75], ["O", "4d", 0.25, 0.25, 0.0532]], "starting_structure": "a calculated one from the Materials Project"}, "defect_in_r²SCAN": {"supercell_vectors_Å": [[3.601, 7.202, -5.227], [3.601, 7.202, 5.227], [7.202, -3.601, -5.227]], "the_16_nearest_atoms_from_the_guest_by_charge_Å": {"+1": [["O", 1.62, 0.03, -1.19], ["O", -2.06, 0.02, 0.14], ["O", -0.23, -1.81, 1.08], ["O", -0.28, 1.82, 1.08], ["O", 1.6, 0.0, 1.47], ["O", -0.34, -1.63, -1.6], ["O", -0.36, 1.7, -1.59], ["O", -2.13, 0.03, 1.63], ["Zr", 3.38, 0.04, -0.1], ["Zr", 1.51, 1.78, 2.54], ["Zr", 1.49, -1.8, 2.56], ["Zr", 1.52, -1.71, -2.64], ["Zr", 1.46, 1.78, -2.65], ["Zr", -0.29, -3.51, -0.06], ["Zr", -0.36, 3.54, -0.04], ["Zr", -2.02, 1.95, 2.61]], "-1": [["O", 0.0, -1.79, 1.06], ["O", 0.01, 1.8, 1.06], ["O", -1.79, 0.0, -1.07], ["O", 1.79, 0.0, -1.07], ["O", -1.86, 0.0, 1.58], ["O", 1.87, 0.0, 1.58], ["O", 0.0, 1.87, -1.59], ["O", 0.0, -1.87, -1.59], ["Zr", -3.56, 0.01, -0.01], ["Zr", 3.56, -0.01, -0.01], ["Zr", -0.01, -3.56, 0.0], ["Zr", 0.01, 3.56, 0.01], ["Zr", -1.79, 1.79, 2.6], ["Zr", -1.78, -1.79, 2.6], ["Zr", 1.8, -1.79, 2.6], ["Zr", 1.79, 1.8, 2.6]]}}}, "notes": {"on all the methods": ["Charges from +1 to −1 were calculated, in a supercell of 60 atoms whose images lie 9.6 Å apart. There, at one mean-value k-point, away from Γ, VASP relaxed 38 defect structures with PBEsol, and then, with r²SCAN, the best at each charge that the defect held. A relaxation stops, often at its first step in the second functional, once it is predicted to gain under 4 meV more in the first or 8 meV in the second (16 after its first step), and that gain is counted. One that runs out of steps may have up to 50 meV left. The size correction (after Kumagai and Oba) uses a static permittivity of 18 to 76 by axis. Of the structures in PBEsol, 16 began from random distortions, at charges of +1 and −1, and eight of these came to no usable end. Where PBEsol left other forms near the best there, the lowest few were relaxed in r²SCAN too. Last, at +1, nine in PBEsol began with two of the host's O atoms joined. That stage found no clearly lower state that is counted.", "The search didn't go past a charge of +1, at which two O are bonded to each other. Such a state can often take a further hole, so a higher charge may be stable.", "This Sc has no valence electron left to give once the defect's charge is −1, so at +1 the further holes are on the host's atoms.", "Only the nearest neighbours are listed, so longer bonds may be left out.", "Every value leaves out spin–orbit coupling, which in r²SCAN hardly changes the host's gap.", "The host was relaxed with its symmetry kept. On a coarser k-mesh that both codes took, VASP's gap with the supercell's PAW files differs from our DFT code's in HSE06 by +0.002 eV (+0.0%), and in DD-RSH-CAM by +0.007 eV (+0.1%).", "DD-RSH-CAM's share of exact exchange comes from the electronic permittivity in r²SCAN, and wasn't made self-consistent. Fitted to the screening in the random-phase approximation on r²SCAN's bands, its inverse range is 1.49 Å⁻¹.", "The search can still miss a lower structure. In 91 settled defects of a random sample, twelve further random starting structures at each charge that they held lowered the least energy at some Fermi level by over 0.1 eV in 11, in r²SCAN's first supercell. The median of those falls was 0.4 eV (17% of the gap), and the largest 1.9 eV. Counting unstable charges too, 27 of 424 states fell by over 0.1 eV. This record's values include no such further random structures.", "To scale any error here, 0.1 eV is 1.8% of this crystal's gap in HSE06. The tests and other runs of ours that the methods' notes cite mostly used earlier builds of the programs."], "on r²SCAN": ["Aligned by the mean electrostatic potential, HSE06's valence-band top lies 0.72 eV below r²SCAN's, and its conduction-band bottom 0.40 eV above r²SCAN's, whose gap is 4.59 eV with the supercell's settings. Unless it is said below, a deep level stays put while those edges move, so its depth changes by that edge's shift.", "With r²SCAN, VASP also relaxed the states that are stable or nearly so in a larger supercell, of 144 atoms whose images lie 12.7 Å apart, and corrected them likewise. That changed their energies by −0.08 eV at +1, −0.13 eV at 0 and +0.03 eV at −1. The results include those changes, while the structures are the first cell's. Any other charge takes the change of the nearest one that was repeated. Counting from the valence-band top, the first cell alone gave (+1/−1) at 1.33 eV.", "The level (+1/−1) takes more than one electron at once (negative U), and there the charge 0 lies 0.51 eV higher.", "At a charge of −1, it has 8 O at 2.08 to 2.45 Å, where Zr had 8 O at 2.07 to 2.40 Å.", "Where Sc has a partly filled d or f shell, its levels are less sure, since r²SCAN misplaces such a shell.", "O₂ is taken as no richer than at 1000 K and 1 bar, and all else is at 0 K. With the Fermi level less than 2.88 eV below the conduction-band bottom its energy is below zero, so it would form until it had pushed the Fermi level back.", "HSE06 often makes so wide a gap too narrow, by a few tenths of an eV or, in the widest, by over 2 eV, so levels may lie further from one edge or both than is given, and one just inside the true gap may be missed. The edges' error also passes into the formation energies of charged states, and of those with a shallow or localised carrier.", "The chemical potentials rest on energies at 0 K in r²SCAN, by our DFT code, of the elements, the host and any competing phases, each relaxed within its symmetry and searched for lower magnetic states in small cells. Those phases were picked from lists of known and predicted crystals by earlier calculations and learned potentials' estimates, so one may have been missed. Unmeasured cells that seem to be only the host with a little of the guest weren't counted."], "on HSE06": ["Our DFT code then relaxed the perfect cell and four of the defect's structures in HSE06, on the same lattice. The perfect cell's atoms moved by up to 0.02 Å, which gained 0.02 eV, and the defect's structures were given the same moves beforehand. The valence-band top and the gap of 5.71 eV are HSE06's by our DFT code for the crystal's own cell, whose atoms were relaxed likewise, but on a k-mesh and with its symmetry kept. That hardly changed the gap.", "At each structure's end our DFT code searched for a lower electronic state, with the net spin free. The atoms were held in that search, so it can miss a state that is lower only once they have moved. For the states that count it found none more than 0.03 eV lower.", "With r²SCAN, VASP also relaxed the states that are stable or nearly so in a larger supercell, of 144 atoms whose images lie 12.7 Å apart, and corrected them likewise. That changed their energies by −0.08 eV at +1, −0.13 eV at 0 and +0.03 eV at −1. HSE06 wasn't run in that cell, and its energies at those charges are given the same changes. Any other charge takes the change of the nearest one that was repeated.", "As the Fermi level rises through the gap, the defect's charge goes from +1 to −1. (+1/−1) lies 1.52 eV above the valence-band top and 4.19 eV below the conduction-band bottom. It takes more than one electron at once (negative U), and there the charge 0 lies 0.70 eV higher.", "Counting from the valence-band top, the study from r²SCAN's energies, in the same gap, has (+1/−1) at 1.38 eV.", "At a charge of −1, it has 8 O at 2.08 to 2.46 Å, where Zr had 8 O at 2.07 to 2.41 Å.", "The defect's own relaxation in HSE06 gained 0.06 eV at +1, 0.05 eV at 0 and 0.00 eV at −1.", "Where Sc has a partly filled d or f shell, its levels are less sure, since its starting structures and spins come from semilocal functionals, and a hybrid too can misplace such a shell.", "HSE06 often makes so wide a gap too narrow, by a few tenths of an eV or, in the widest, by over 2 eV, so levels may lie further from one edge or both than is given, and one just inside the true gap may be missed."], "on DD-RSH-CAM": ["Our DFT code then relaxed the perfect cell and four of the defect's structures in DD-RSH-CAM, on the same lattice. The perfect cell's atoms moved by up to 0.03 Å, which gained 0.08 eV, and the defect's structures were given the same moves beforehand. The valence-band top and the gap of 6.64 eV are DD-RSH-CAM's by our DFT code for the crystal's own cell, whose atoms were relaxed likewise, but on a k-mesh and with its symmetry kept. That widened the gap by 0.03 eV. DD-RSH-CAM's share of exact exchange falls from 100% at short range to 20% at long range, which is the inverse of the crystal's electronic permittivity, and is half way between at 0.3 Å. Where a band edge is made of d levels whose shell isn't full, DD-RSH-CAM's gap can be far too wide: by 1 to 3 eV in the monoxides from MnO to NiO (Liu et al., 2020, J. Phys.: Condens. Matter 32, 015502). In our tests it is 0.7 eV too wide in TiO₂, whose shell is empty, and in LiCoO₂, whose cobalt has no moment, it is 6.5 eV where HSE06 gives 4.2.", "At each structure's end our DFT code searched for a lower electronic state, with the net spin free. The atoms were held in that search, so it can miss a state that is lower only once they have moved. For the states that count it found none more than 0.03 eV lower.", "With r²SCAN, VASP also relaxed the states that are stable or nearly so in a larger supercell, of 144 atoms whose images lie 12.7 Å apart, and corrected them likewise. That changed their energies by −0.08 eV at +1, −0.13 eV at 0 and +0.03 eV at −1. DD-RSH-CAM wasn't run in that cell, and its energies at those charges are given the same changes. Any other charge takes the change of the nearest one that was repeated.", "As the Fermi level rises through the gap, the defect's charge goes from +1 to −1. (+1/−1) lies 2.14 eV above the valence-band top and 4.50 eV below the conduction-band bottom. It takes more than one electron at once (negative U), and there the charge 0 lies 0.59 eV higher.", "Counting from the valence-band top, the study from r²SCAN's energies, in HSE06's gap of 5.7 eV, has (+1/−1) at 1.38 eV. That puts (+1/−1) 4.33 eV below HSE06's conduction-band bottom.", "At a charge of −1, it has 8 O at 2.08 to 2.48 Å, where Zr had 8 O at 2.06 to 2.42 Å.", "The defect's own relaxation in DD-RSH-CAM gained 0.09 eV at +1, 0.10 eV at 0 and 0.01 eV at −1.", "Where Sc has a partly filled d or f shell, its levels are less sure, since its starting structures and spins come from semilocal functionals, and a hybrid too can misplace such a shell."]}, "run_times": ["HSE06 single point, with a search for lower states, in our DFT code (60 atoms): 186 s on 8 vCPUs (AMD EPYC).", "HSE06 relaxation, with a search for lower states, in our DFT code, 5 runs (60 atoms): 112 to 438 s each on 8 vCPUs (AMD EPYC).", "HSE06 band edges of the host in our DFT code (6 atoms): 7 s on 16 vCPUs (AMD EPYC).", "HSE06 relaxation of the host's own cell in our DFT code (6 atoms): 18 s on 8 vCPUs (AMD EPYC).", "HSE06 band edges of the host in our DFT code (6 atoms): 16 s on 8 vCPUs (AMD EPYC).", "DD-RSH-CAM single point, with a search for lower states, in our DFT code (60 atoms): 276 s on 8 vCPUs (AMD EPYC).", "DD-RSH-CAM relaxation, with a search for lower states, in our DFT code, 5 runs (60 atoms): 160 to 1,119 s each on 8 vCPUs (AMD EPYC, Intel Xeon).", "DD-RSH-CAM band edges of the host in our DFT code (6 atoms): 8 s on 16 vCPUs (AMD EPYC).", "DD-RSH-CAM relaxation of the host's own cell in our DFT code (6 atoms): 31 s on 8 vCPUs (Intel Xeon).", "DD-RSH-CAM band edges of the host in our DFT code (6 atoms): 13 s on 8 vCPUs (AMD EPYC).", "HSE06 single point of a reference in our DFT code, 2 runs (2 atoms): 34 to 41 s each on 8 vCPUs (AMD EPYC).", "r²SCAN single point, with a search for lower states, in our DFT code, 3 runs (60 atoms): 42 to 191 s each on 8 vCPUs (Intel Xeon).", "r²SCAN single point of a reference in our DFT code, 2 runs (2 atoms): 8 to 11 s each on 8 vCPUs (AMD EPYC)."]}